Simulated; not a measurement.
{"formula": "C12H12Br2Cl2CuN2", "space_group": "P-1", "property": "orbital make-up of the electronic states", "method": {"name": "r²SCAN+rVV10, with Löwdin's projections of the states", "program": "our DFT code", "known_error": "In our tests on 61 crystals, our DFT code and VASP agreed within 0.05 eV on a centre and 1 point on a share nine times in ten, but another choice of orbitals often changes a share by 10 to 60% of itself, and typically moves a centre by 0.1 eV, or by 0.3 for an early metal's d and 0.7 for a metal's p."}, "notes": ["Our DFT code projects the states on free atoms' orbitals, made orthogonal by Löwdin's method, and our own script averages over energy, so counts and shares are approximate.", "A shell's centre is the mean energy of the middle 80% of its filled states, over all its element's atoms, and its marks are the means around their 10% and 90% points. Its count includes its share of the bonds, so a formally empty shell has one too.", "Energies are from the valence-band top, and states are counted down to −12 eV. A shell may have gaps between its marks, so its centre is a mean and needn't be a level. Weight in a distant band can pull a mark far out, and the centre too.", "The shares of the highest filled and the lowest empty state are means over any states that are degenerate with them. Those within 0.3 eV can differ, since a flatter band nearby can outweigh that state.", "The rest of the states lies in shells that aren't named, such as most elements' outer s, or in no orbital, as between the atoms. Most metals' empty p shells aren't projected on, so their neighbours' counts and shares take in part of that weight.", "These states are calculated without spin–orbit coupling, which would split Br 4p.", "The remaining notes are on the crystal's structure and ground state.", "r²SCAN binds monovalent Cu in halides too weakly against divalent Cu and the metal, by 0.3 to 0.5 eV for each Cu atom in our tests against measurement. So it makes the real CuCl, CuBr and CuI unstable, and halides with less Cu too stable.", "Without a U, the gap in r²SCAN+rVV10 of a compound with moments on an open d shell can be several times too narrow.", "r²SCAN+rVV10 can choose the wrong magnetic order, or give one to a crystal that really has none."], "caution": "Some of these results are doubtful; see the notes after them.", "structure": {"cell": {"a": 6.153, "b": 7.253, "c": 9.417, "alpha": 104.35, "beta": 91.03, "gamma": 114.9}, "sites": [["N", "2i", 0.1213, 0.1429, 0.8458], ["H", "2i", 0.0785, 0.7192, 0.5704], ["H", "2i", 0.2787, 0.9633, 0.5427], ["H", "2i", 0.2801, 0.7285, 0.4368], ["H", "2i", 0.3239, 0.4544, 0.56], ["H", "2i", 0.3735, 0.507, 0.2379], ["H", "2i", 0.4791, 0.281, 0.9411], ["Cu", "1a", 0, 0, 0], ["C", "2i", 0.0369, 0.8794, 0.2627], ["C", "2i", 0.0237, 0.2278, 0.629], ["C", "2i", 0.162, 0.7968, 0.487], ["C", "2i", 0.2678, 0.3642, 0.6399], ["C", "2i", 0.3562, 0.2721, 0.8526], ["C", "2i", 0.4358, 0.3866, 0.7511], ["Br", "2i", 0.1009, 0.7172, 0.8756], ["Cl", "2i", 0.3336, 0.0521, 0.2615]], "relaxed_in": "r²SCAN+rVV10", "starting_structure": "a measured one from the Crystallography Open Database"}, "values": {"filled_shells": {"N 2p": {"electrons_per_atom": 3.4, "centre_eV": -5.74, "lower_mark_eV": -10.3, "upper_mark_eV": -2.4}, "H 1s": {"electrons_per_atom": 0.7, "centre_eV": -6.04, "lower_mark_eV": -10.2, "upper_mark_eV": -3.7}, "Cu 3d": {"electrons_per_atom": 9.4, "centre_eV": -2.5, "lower_mark_eV": -4.2, "upper_mark_eV": -1.3}, "C 2p": {"electrons_per_atom": 2.8, "centre_eV": -5.69, "lower_mark_eV": -10.0, "upper_mark_eV": -2.1}, "Br 4p": {"electrons_per_atom": 5.6, "centre_eV": -1.31, "lower_mark_eV": -3.3, "upper_mark_eV": -0.6}, "Cl 3p": {"electrons_per_atom": 5.0, "centre_eV": -4.14, "lower_mark_eV": -7.5, "upper_mark_eV": -2.1}}, "shares_within_0.3_eV_of_the_valence_band_top_percent": {"Br 4p": 47, "Cu 3d": 25, "N 2p": 15, "C 2p": 4, "Cl 3p": 1, "H 1s": 1, "the rest": 7}, "shares_within_0.3_eV_of_the_conduction_band_bottom_percent": {"Cu 3d": 47, "Br 4p": 31, "N 2p": 12, "C 2p": 2, "Cl 3p": 1, "H 1s": 1, "the rest": 7}, "shares_of_the_highest_filled_state_percent": {"Br 4p": 48, "Cu 3d": 25, "N 2p": 15, "C 2p": 4, "H 1s": 1, "Cl 3p": 1, "the rest": 6}, "shares_of_the_lowest_empty_state_percent": {"Cu 3d": 46, "Br 4p": 30, "N 2p": 12, "C 2p": 3, "Cl 3p": 1, "H 1s": 1, "the rest": 7}, "other_spins_edge_below_the_valence_band_top_eV": 0.58, "other_spins_edge_above_the_conduction_band_bottom_eV": 1.35, "top_and_bottom_have_opposite_spins": true}, "ground_state": {"method": "r²SCAN+rVV10", "program": "our DFT code", "energy_above_hull_meV_per_atom": 234, "magnetic_order": "ferromagnetic", "kind_of_order_is_decided_in_this_method": false}, "notes_on_the_results": {"notes": ["What a shell has below the lowest energy that is counted, as in the 2s bands of N, O and F, is left out, so its count can be short. That limit may run through a band here, so the marks and centres of N 2p, H 1s and C 2p may depend on it.", "The remaining notes are on the crystal's structure and ground state.", "The magnetic order is undecided, since the lowest states are too close to rank with confidence."]}, "run_times": {"this_property": ["Our DFT code, r²SCAN+rVV10 single point with density of states (31 atoms, 60 k-points, 540-point k-mesh for the density of states, spin-polarised): 77 s on 16 vCPUs (AMD EPYC)."]}}